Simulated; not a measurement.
{"film": "amorphous InGaZnO₄ (cooled at 270 K/ps)", "defect": "one added H", "method": "Plane-wave PAW DFT in VASP 6.6.1, with the potentials In_d, Ga_d_GW, Zn, O and H, at 450 eV, in a periodic amorphous cell of about 72 metal atoms, made self-consistent at the one k-point (¼, ¼, ¼). Each run begins with a rough one in PBEsol, which in a charged cell gives a BRMIX warning, as it starts from neutral atoms. Every run is a single point at a structure that r²SCAN relaxed in our DFT code, in a cell that a learned potential had quenched. A defect's structure is a minimum from a search about one site. It needn't be the lowest there, nor its charge the stable one. The cell has one defect for about 100 O, and a uniform background cancels any charge. Its O are matched to the perfect film's by the least movement, which also names any vacant site, and a distance from the defect is from the nearest of that site and its H. r²SCAN and LAK are meta-GGAs, and HSE06 is a screened hybrid. A quadrupole coupling, as NMR sees it, is C_Q = eQV_zz/h, where V_zz is the largest principal value in size of the electric field gradient at the nucleus, with the atoms at rest and no spin. η is that tensor's asymmetry, from 0 to 1, and near 1 the sign of C_Q means little. Q is 2.85783 for ²H, −25.58 for ¹⁷O, 772 for ¹¹⁵In, 107 for ⁷¹Ga and 122 for ⁶⁷Zn, in mb (Pyykkö, Mol. Phys. 116, 1328, 2018), the last good to 8%. The cores are frozen, so their polarisation is left out. The atoms described are any H, any hydroxyl's O, the nearest metal to any H on metal and, where electrons are trapped, the nearby metal or pair of metals whose spheres gain most s electrons in r²SCAN. Beside an H, those must also match the metals that hold the electrons in our DFT code. If that leaves no O or no metal, the most changed one is added, which is that within 4 Å whose 1s level the defect moves most, up or down. In, Ga and Zn count as bonded to O within 2.65, 2.35 and 2.5 Å, and to H within 2.45, 2.2 and 2.25, and H to O within 1.3.", "film's_making": "The film is modelled by 8 cubic, periodic and stoichiometric cells of 168 atoms, with no surface and no hydrogen of their own. A learned potential cooled each from a melt, at 270 K/ps from 1,900 to 700 K, at no pressure. r²SCAN relaxed the cells to zero pressure, though a cube keeps a shear stress of about 1 GPa, and aged them: it put a vacancy (neutral, and +2) or a proton at each O, or a hydride beside each metal atom, relaxed, undid that and relaxed again, and kept any form that was over 0.04 eV lower with no O–O or metal–metal bond. A wider search can still find lower ones. A sputtered or ALD film isn't made so, and its structure may differ.", "known_errors": "Against PySCF's r²SCAN with all electrons in 11 small molecules, the gradients at In, Ga and Zn were on average 10 to 12% too small with the usual potentials, and 2 to 4% with semicore ones, which free the next s and p shells. With either they were about 4% too small at O, and 3% too large at H. In four cells of amorphous InGaZnO₄, semicore potentials raised In's by 10%, Ga's by 9% and Zn's by 4%. No value here is corrected for that. In five defects' cells with the usual potentials, a cutoff of 600 eV or four k-points moved an element's in r²SCAN by under 1% on average. No larger cell was tried, and no second code has repeated a film.", "lab_check": "Against seven measured couplings of Zn, Ga and O in crystalline oxides and hydroxides, r²SCAN's median miss was 20%, which misses our bar of 15%, LAK's 20% and HSE06's 18%. r²SCAN's were 20 to 26% too small at three Ga, 43% at the one Zn, and up to 17% too large at three O. With semicore potentials, which we tried afterwards, its median miss was 18%. We found none at In or H, or in a film.", "series": "Quadrupole couplings: added H atoms in amorphous InGaZnO₄ (cooled at 270 K/ps)", "cell": {"name": "cell 2, site 133", "atoms_with_no_defect": "In24 Ga24 Zn24 O96", "side_Å": 13.05, "film's_density_g/cm³": 5.75}, "charge": "−1", "hydrogen_is": "a hydroxyl", "atoms_within_4_Å_of_the_defect_or_described_below,_by_their_numbers_in_this_cell,_xyz_in_Å": "H 168: 0.00 0.00 0.00; O 143: 0.40 0.76 -0.53; O 152: -0.39 -1.42 0.46; Ga 45: -0.04 -2.30 -1.07; Zn 56: -2.16 -0.77 1.19; O 94: -0.97 -1.15 -2.25; Zn 64: 0.17 -1.35 2.34; In 15: -0.63 1.22 -2.38; O 166: -1.19 0.14 2.54; Zn 57: 1.12 2.58 -0.20; In 19: 2.46 -0.17 -1.47; O 124: 1.56 -2.04 -2.00; O 133: -2.31 2.40 0.48; O 83: 1.28 0.58 -3.09; O 127: -3.42 -0.34 -0.21; Ga 38: -2.74 -1.24 -1.76; O 147: 2.81 1.89 -0.81; In 23: 0.11 2.26 2.67; O 100: 3.64 -0.54 0.23; O 118: -2.74 1.02 -2.31; O 98: -0.02 3.33 -1.71; O 80: 2.03 -1.18 2.91; Ga 46: -3.45 1.49 -0.61; Zn 58: 2.03 0.72 3.64", "about_this_form": ["A wider search in r²SCAN has since found a lower form at this site and charge.", "In r²SCAN this form's highest filled level lies over the conduction edge or within 0.3 eV of it, so in a larger cell the band may take its electrons.", "Its H is bonded as at charge +1, and metals nearby trap the two further electrons. Except in Ga-rich films with no In, such forms nearly always lie over their site's form at +1 in HSE06, even with the Fermi level at the conduction edge.", "The film doesn't go back once this defect is undone, so its changes include a lasting rearrangement."], "nuclei": [{"nucleus": "²H of atom 168", "is": "a hydroxyl's H", "neighbours_(and_how_many_O_each_metal_has)": "nearest O at 1.006 and 1.55 Å; its O has Zn at 1.99 Å (4 O), In at 2.17 Å (6 O), In at 2.45 Å (6 O)", "C_Q_MHz": {"r²SCAN": 0.177, "LAK": 0.173, "HSE06": 0.176}, "η": {"r²SCAN": 0.03, "LAK": 0.03, "HSE06": 0.03}}, {"nucleus": "¹⁷O of atom 143", "is": "a hydroxyl's O", "neighbours_(and_how_many_O_each_metal_has)": "Zn at 1.99 Å (4 O), In at 2.17 Å (6 O), In at 2.45 Å (6 O); H at 1.006 Å", "from_the_defect_Å": 1.01, "in_the_perfect_film": "Zn at 1.89 Å (4 O), Zn at 1.97 Å (5 O), In at 2.09 Å (6 O)", "moved_from_there_Å": 0.28, "in_the_perfect_film_in_r²SCAN": {"C_Q_MHz": 1.73, "η": 0.39}, "C_Q_MHz": {"r²SCAN": -3.89, "LAK": -4.07, "HSE06": -3.95}, "η": {"r²SCAN": 0.52, "LAK": 0.48, "HSE06": 0.53}}, {"nucleus": "¹¹⁵In of atom 23", "is": "a metal with a share of the trapped electrons", "neighbours": "O at 2.17, 2.25 and 2.48 Å; nearest metal Zn at 2.65 Å", "from_the_defect_Å": 3.49, "in_the_perfect_film": "O at 2.08, 2.11, 2.16, 2.25, 2.30 and 2.35 Å; nearest metal Zn at 2.98 Å", "moved_from_there_Å": 2.52, "s_electrons_gained_in_r²SCAN": 0.3, "in_the_perfect_film_in_r²SCAN": {"C_Q_MHz": 115, "η": 0.87}, "C_Q_MHz": {"r²SCAN": 357, "LAK": 356, "HSE06": 371}, "η": {"r²SCAN": 0.93, "LAK": 0.98, "HSE06": 0.94}}, {"nucleus": "⁶⁷Zn of atom 58", "is": "a metal with a share of the trapped electrons", "neighbours": "O at 1.92, 1.93 and 2.03 Å; nearest metal In at 2.65 Å", "from_the_defect_Å": 4.23, "in_the_perfect_film": "O at 1.94, 1.97, 2.00 and 2.08 Å; nearest metal Zn at 2.91 Å", "moved_from_there_Å": 0.98, "s_electrons_gained_in_r²SCAN": 0.06, "in_the_perfect_film_in_r²SCAN": {"C_Q_MHz": -17.6, "η": 0.44}, "C_Q_MHz": {"r²SCAN": -25.0, "LAK": -25.0, "HSE06": -25.7}, "η": {"r²SCAN": 0.44, "LAK": 0.46, "HSE06": 0.45}}], "other_atoms_within_4_Å": {"columns": "the atom (and its neighbours), its distance from the defect in Å, C_Q in MHz in the perfect film in r²SCAN, the same here in r²SCAN, LAK and HSE06, and η here in r²SCAN", "rows": ["O 152 (GaZn2, was InGaZn) 1.55 4.54 -4.35 -4.11 -4.51 0.74", "Ga 45 (4 O) 2.54 -17.5 22.0 22.0 22.8 0.76", "Zn 56 (4 O) 2.58 25.8 -22.5 -22.7 -23.8 0.27", "O 94 (In2Ga2) 2.70 4.40 4.25 4.01 4.42 0.18", "Zn 64 (4 O) 2.71 24.7 19.6 20.0 20.1 0.33", "In 15 (6 O) 2.75 -270 204 202 212 0.55", "O 166 (InZn3, was Zn4) 2.80 2.89 3.02 2.77 3.15 0.87", "Zn 57 (4 O, was 5 O) 2.82 -21.7 -24.0 -24.3 -25.4 0.67", "In 19 (6 O, was 5 O) 2.87 298 267 265 281 0.51", "O 124 (In3Ga) 3.26 3.08 3.14 2.91 3.24 0.08", "O 133 (InGaZn, was InGaZn2) 3.36 -1.28 4.04 3.81 4.18 0.42", "O 83 (In3Zn) 3.39 2.04 2.74 2.65 2.80 0.38", "O 127 (Ga2Zn, was InGa2Zn) 3.44 1.78 3.39 3.23 3.47 0.40", "Ga 38 (5 O) 3.48 -10.8 -12.3 -12.3 -12.7 0.98", "O 147 (In2Zn2) 3.48 -2.43 2.07 1.99 2.16 0.86", "O 100 (In2Ga) 3.69 3.29 3.91 3.56 4.15 0.66", "O 118 (In2Ga2) 3.72 2.84 4.28 4.05 4.42 0.43", "O 98 (In2Zn2) 3.74 3.20 2.77 2.68 2.88 0.57", "O 80 (InGaZn2, was In2GaZn) 3.74 3.56 -2.97 -2.85 -3.04 0.85", "Ga 46 (4 O) 3.81 23.5 22.1 22.1 22.9 0.24"]}, "run_times": ["r²SCAN ground state, with core levels and field gradients, in VASP, 2 runs (168 to 169 atoms): 799 to 865 s each on 16 vCPUs (AMD EPYC).", "LAK ground state, with core levels and field gradients, in VASP (169 atoms): 966 s on 16 vCPUs (AMD EPYC).", "HSE06 ground state, with core levels and field gradients, in VASP (169 atoms): 4,044 s on 16 vCPUs (AMD EPYC)."]}